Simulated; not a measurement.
{"series": "On amorphous SiO₂ with 1.4 free OH per nm², one Si atom takes one hfac after another", "what_changes": "their number", "about": "These values are gathered from the members' own records, and the series may have further members that aren't given here. A pair of members is compared in the methods that have both. The methods disagree on it if two put it in opposite orders, each by more than any stated margin, and it's otherwise too close to tell if one is within that margin. Signs are counted likewise. A percentage is null where the mean size is within the margin. Agreement between methods doesn't show that they're right.", "quantities": [{"quantity": "the energy to take up the last ligand from its acid, in eV", "methods_and_checks": ["A model of a step in thermal atomic layer etching. Materials and reagents are varied systematically, so this pair needn't be a known or workable etch. Each value is the energy of its equation's right side less the left, so a large positive one is a very unfavourable step. What isn't in square brackets is a gas. Each gas is the one written molecule, though some would condense or form dimers, as those of Al and Ga do strongly. Plane-wave PAW DFT, with no zero-point terms. Learned potentials proposed the structures, r²SCAN+rVV10 converged them, and any other method is a single point on those. RPBE has no dispersion term, so can put a state that dispersion binds, as it does a large adsorbed molecule, far too high. This sort missed our check against whether acetylacetone etches oxide powders continuously, a little or not at all, which tests only an order. Over 9 cases, the energy of an atom's whole removal from one flat face in r²SCAN+rVV10 put 7 of 20 like pairs (35%) in the measured order, where the mark was 75% and chance gives 50%. So these energies alone don't tell which oxides an acid etches. No other acid was tested. Split afterwards, 4 of 6 pairs of one valence were right, but only 3 of the other 14. The likely reason is that these energies lack the entropy of the gas that is used up, and so favour a metal that takes more ligands. With two or more ligands on the atom, one search alone can miss a far lower form. "], "members": [{"member": "1", "note": "[surface] + Hhfac → [Si with 1 hfac, 1 H]. hfac is hexafluoroacetylacetonate. The reacting Si is in a strained three-membered ring, so it's probably more reactive than most of a silica surface. The whole face can rebuild to a lower form. Its own record lists a doubt.", "r²SCAN+rVV10": -2.13, "HSE06-D3(BJ)": -2.01, "rev-vdW-DF2": -1.72, "RPBE": -0.31, "ωB97M-V": -2.0}, {"member": "2", "note": "[Si with 1 hfac, 1 H] + Hhfac → [Si with 2 hfac, 2 H]. With 2 hfac, 1 proton lies under the surface, and no way there was calculated. So that state's energy isn't that of binding on top. With 2 hfac, the Si atom has moved 2.5 Å from its site, and is already partly removed. hfac is hexafluoroacetylacetonate. By a learned potential, the surface with 2 hfac on its Si atom and 2 H on its O atoms is metastable by about 1.0 eV. The reacting Si is in a strained three-membered ring, so it's probably more reactive than most of a silica surface. The whole face can rebuild to a lower form. Its own record lists a doubt.", "r²SCAN+rVV10": -0.55, "HSE06-D3(BJ)": -0.32, "rev-vdW-DF2": -0.41, "RPBE": 0.43, "ωB97M-V": -0.58}, {"member": "3", "note": "[Si with 2 hfac, 2 H] + Hhfac → [Si with 3 hfac, 3 H]. With 2 hfac, 1 proton lies under the surface, and no way there was calculated. So that state's energy isn't that of binding on top. With 2 hfac, the Si atom has moved 2.5 Å from its site, and is already partly removed. On the surface SiC₁₅H₃O₇F₁₈ is held as an anion, with a Bader charge of -0.7. With 3 hfac, 1 proton lies under the surface, and no way there was calculated. So that state's energy isn't that of binding on top. With 3 hfac, the Si atom has moved 3.6 Å from its site, and is already partly removed. hfac is hexafluoroacetylacetonate. By a learned potential, the surface with 2 hfac on its Si atom and 2 H on its O atoms is metastable by about 1.0 eV. The reacting Si is in a strained three-membered ring, so it's probably more reactive than most of a silica surface. The whole face can rebuild to a lower form. Its own record lists a doubt.", "r²SCAN+rVV10": -0.81, "HSE06-D3(BJ)": -0.56, "rev-vdW-DF2": -0.57, "RPBE": 0.74, "ωB97M-V": -0.8}, {"member": "4", "note": "[Si with 3 hfac, 3 H] + Hhfac → [Si with 4 hfac, 4 H]. On the surface SiC₁₅H₃O₇F₁₈ is held as an anion, with a Bader charge of -0.7. With 3 hfac, 1 proton lies under the surface, and no way there was calculated. So that state's energy isn't that of binding on top. With 3 hfac, the Si atom has moved 3.6 Å from its site, and is already partly removed. With 4 hfac, 1 proton lies under the surface, and no way there was calculated. So that state's energy isn't that of binding on top. With 4 hfac, 1 of the surface's own O has changed site. That state's energy includes this, on which the methods can differ much. With 4 hfac, the Si atom has moved 3.9 Å from its site, and is already partly removed. hfac is hexafluoroacetylacetonate. By a learned potential, the surface with 3 hfac on its Si atom and 3 H on its O atoms is metastable by about 0.5 eV. The reacting Si is in a strained three-membered ring, so it's probably more reactive than most of a silica surface. The whole face can rebuild to a lower form. Its own record lists a doubt.", "r²SCAN+rVV10": -0.51, "HSE06-D3(BJ)": -0.3, "rev-vdW-DF2": -0.35, "RPBE": 0.48, "ωB97M-V": -0.57}], "agreement": {"margin": 0.03, "all methods but RPBE": {"on_each_member's_sign": {"agree": 4, "disagree": 0}, "on_each_pair's_order": {"agree": 5, "disagree": 0, "too_close_to_tell": 1}}, "all methods": {"on_each_member's_sign": {"agree": 1, "disagree": 3}, "on_each_pair's_order": {"agree": 3, "disagree": 2, "too_close_to_tell": 1}}, "HSE06-D3(BJ) against r²SCAN+rVV10": {"on_each_member's_sign": {"agree": 4, "disagree": 0}, "on_each_pair's_order": {"agree": 5, "disagree": 0, "too_close_to_tell": 1}, "mean_difference": 0.203, "mean_absolute_difference_as_percent_of_the_mean_size": 20.3, "mean_absolute_difference_in_changes_between_members_as_percent_of_their_mean_size": 8.0}, "rev-vdW-DF2 against r²SCAN+rVV10": {"on_each_member's_sign": {"agree": 4, "disagree": 0}, "on_each_pair's_order": {"agree": 6, "disagree": 0}, "mean_difference": 0.238, "mean_absolute_difference_as_percent_of_the_mean_size": 23.8, "mean_absolute_difference_in_changes_between_members_as_percent_of_their_mean_size": 17.4}, "ωB97M-V against r²SCAN+rVV10": {"on_each_member's_sign": {"agree": 4, "disagree": 0}, "on_each_pair's_order": {"agree": 5, "disagree": 0, "too_close_to_tell": 1}, "mean_difference": 0.0125, "mean_absolute_difference_as_percent_of_the_mean_size": 5.7, "mean_absolute_difference_in_changes_between_members_as_percent_of_their_mean_size": 11.9}, "RPBE against r²SCAN+rVV10": {"on_each_member's_sign": {"agree": 1, "disagree": 3}, "on_each_pair's_order": {"agree": 4, "disagree": 2}, "mean_difference": 1.33, "mean_absolute_difference_as_percent_of_the_mean_size": 133.5, "mean_absolute_difference_in_changes_between_members_as_percent_of_their_mean_size": 60.2}}}]}